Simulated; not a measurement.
{"formula": "CaCoIn4", "space_group": "Pmma", "property": "Bader charges", "method": {"name": "r²SCAN, with Bader's analysis of the density", "program": "our DFT code", "known_error": "In our tests on over 100 crystals, our DFT code's and VASP's mean charges of an element differed by 0.01 e in the median, and by about 0.3 e at most, in perchlorates, where our DFT code's match a calculation with all the electrons."}, "notes": ["Sites are numbered by element in the order of the structure's list, and are given only where an element's atoms differ by 0.05 e or more.", "A Bader charge is not an oxidation state: in a salt it's usually smaller, and in an alloy it also counts how the atoms share the space.", "Our own script averages the atoms' charges, and gives any maximum of the density on a bond between two like atoms of a non-metal or metalloid to those atoms.", "Electrons between the atoms, as in an electride, count as an atom's unless the density has a maximum there.", "The remaining notes are on the crystal's structure and ground state.", "r²SCAN puts the magnetic metals Cr, Fe and Co too low in energy beside many of their compounds, so one that has been made can seem unstable, most of all where that element is among its competing phases."], "caution": "The crystal's structure or ground state is in some doubt; see the notes after the results.", "values": {"mean_charges_e": {"Ca": 1.36, "Co": -0.6, "In": -0.19}, "charges_of_unlike_sites_e": {"In1": 0.04, "In2": -0.24, "In3": -0.28}, "mean_basin_volumes_Å3": {"Ca": 15.3, "Co": 16.6, "In": 25.4}}, "structure": {"cell": {"a": 8.538, "b": 4.213, "c": 7.419}, "sites": [["Ca", "2e", 0.25, 0, 0.4009], ["Co", "2e", 0.25, 0, 0.8151], ["In", "2a", 0, 0, 0], ["In", "2f", 0.25, 0.5, 0.0645], ["In", "4j", 0.0701, 0.5, 0.6889]], "relaxed_in": "r²SCAN", "starting_structure": "a calculated one from the Open Quantum Materials Database"}, "ground_state": {"method": "r²SCAN", "program": "our DFT code", "energy_above_hull_meV_per_atom": 57, "magnetic_order": "antiferromagnetic", "kind_of_order_is_decided_in_this_method": false}, "notes_on_the_results": {"notes": ["The remaining notes are on the crystal's structure and ground state.", "The magnetic order is undecided, since the lowest states are too close to rank with confidence. Only some starts reach its moments, and DFT often gives such a metal moments that the real one lacks, so this one's may not be real."]}, "run_times": {"this_property": ["Our DFT code, r²SCAN single point with Bader charges (24 atoms, 180 k-points, spin-polarised): 80 s on 16 vCPUs (AMD EPYC)."]}}